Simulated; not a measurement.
{"defect": "Al in place of Zr", "place": "3.4 Å from the electrode's outer plane at interface 1, in the monoclinic ZrO₂", "stack": "monoclinic ZrO₂(010) between TiN(001) electrodes with 5.5 more O per nm²", "series": ["Al in place of the oxide's cation, in a stack of monoclinic ZrO₂(010) between TiN(001) electrodes with 5.5 more O per nm², by its depth", "Impurities in place of the oxide's cation at interface 1, in a stack of monoclinic ZrO₂(010) between TiN(001) electrodes with 5.5 more O per nm², by the element", "Al in place of the oxide's cation at the interface, for monoclinic ZrO₂ between electrodes, by the electrode"], "model": "The clean cell has 300 atoms and an area of 108 Å², with sides of 10.7 and 10.8 Å. It repeats the electrode and the oxide with no vacuum, so it's a shorted capacitor with two interfaces, whose outer planes of metal are 22.0 Å apart. The electrode is 5 atomic planes of rock-salt TiN(001). It's strained by +3.3% and −2.3% in the plane, to fit the oxide, which has r²SCAN's lattice. The oxide has 6 O atoms beyond its formula for each interface. From interface 1 to 2, its planes of 8 cations have 14, 16, 16, 16, 16, 16, 16 and 14 O atoms before, between and after them. The learned potential PET-MAD annealed its faces from 2200 K, with springs that kept the electrode whole and the layers from mixing. r²SCAN took the lowest of 3 such stacks, tried 14 local disturbances on it (none of the last round lowered it by over 0.06 eV), and relaxed its atoms and period. It is one model, and a real interface has many structures.", "method": "Plane-wave PAW DFT, with waves that fade out about a cutoff of 510 eV and end at 561, a shifted 2×2×1 k-mesh and 0.2 eV of Gaussian smearing, extrapolated to none. The meta-GGA r²SCAN relaxed all the atoms. The screened hybrid HSE06, the meta-GGA LAK and the GGA PBEsol are single points on its structures. Each functional's last run had a search for lower electronic states, and a free spin unless a note says otherwise. A hybrid gives the oxide the widest gap of these, and is the least suited to the metal. The learned potential PET-MAD relaxed 13 starts at this site. r²SCAN relaxed 3 of the resulting forms. Before r²SCAN's lowest form was chosen, another learned potential relaxed 64 distortions of the best so far, and r²SCAN relaxed 1 of the new forms that it gave. The lattice is the clean stack's. Every formation energy includes r²SCAN's step to a 4×4×1 mesh, which is −0.02 eV. The oxide's band edges are its bulk's in the same functional, lined up by the potential at its inner atoms. The cell is neutral, so any charge on the defect comes from the electrodes, whose Fermi level sets it. Every value is for this cell's 9.2 × 10¹³ defects per cm², with no correction to a lone defect. Inside the oxide that density favours smaller charges, lowers a positive defect's levels and raises a negative one's. No value has vibrations or temperature.", "known_errors": "Against 10 measured barriers for electrons, in stacks with stoichiometric interfaces, HSE06 was 1.34 eV off on average (42% of their size), mostly too low. That failed our check, as it did no better between like cases than predicting no change. Against 8 measured barriers for electrons, in stacks with oxidised interfaces, HSE06 was 0.80 eV off on average (25% of their size), mostly too low. That failed our check, as it did no better between like cases than predicting no change. A defect's shift of the barrier had the measured sign in 9 of 9 cases in HSE06, as a median over sites, though 7 of those medians were under 0.1 eV. No formation energy or size of a shift was checked. Where this model's barriers differ from a real gate's, a defect inside the oxide can take another charge there, and its energy differs by about its charge times that. In r²SCAN, doubling the cell's area (at one k-point) lowered the formation energies of charged defects inside the oxide by 0.07 to 0.21 eV in HfO₂ (four cases, averaging 3.5% of their mean size) and by 0.4 to 0.5 eV in SiO₂ (three, 23%). It moved two in amorphous Al₂O₃ by −0.1 and +0.7 eV, the second of which had rebuilt the small cell's glass, and two at an interface by up to 0.06 eV. A harder search, from other random starts, agreed within 0.02 eV in 22 of 23 sampled cases, and lowered one O vacancy in a glass by 1.4 eV (23%). Both used only PET-MAD. Further starts from another learned potential lowered 5 of 50 cases by over 0.1 eV, by a median of 0.4 eV (19%) and up to 4.8, and the method says whether this case had those. No search annealed, so a lower form can still be missed, above all in a glass.", "notes": ["In r²SCAN the bonding also changed over 5 Å from the defect (O121–Zr131), which is particular to this model, and the bands' shifts include that dipole."], "conventions": "A formation energy exchanges atoms with fcc Al and hcp Zr. A solid element has its r²SCAN structure and no spin, and a hybrid's energy for a metal is a doubtful zero. Edges and peaks count from the Fermi level, and the near atoms' places from the defect, with z rising through the oxide from interface 1 to 2. The barrier runs from the Fermi level to the oxide's conduction edge. The bands' shift fades towards a far electrode because the two are shorted. The barrier's shift follows that of the bands back to the nearer interface, and a positive one raises the electrode's effective work function. A peak is one in the density of Kohn–Sham states on the oxide's atoms near the defect, between −5 and +2.8 eV, and isn't a charge transition level. An orbital of both spins that lay wholly on those atoms would count as two states.", "the_site_in_the_clean_stack_in_r²SCAN": [{"atom": "Zr130", "bonds_angstrom": ["O 2.03", "O 2.11", "O 2.12", "O 2.14", "O 2.16", "O 2.25", "O 2.36"], "bader_charge": 2.67}], "electron_barrier_of_the_clean_interface_eV": {"HSE06": 1.68, "LAK": 1.42, "r²SCAN": 1.39, "PBEsol": 1.18}, "agreement_of_the_functionals": {"formation_energy": "the same sign in all, with a spread of 0.38 eV, or 23% of its mean size", "shift_of_the_barrier": "the same sign in all, with a spread of 0.01 eV"}, "relaxed_structure": {"r²SCAN": {"bonds_angstrom": {"Al301": {"O289": 1.75, "O142": 1.81, "O138": 1.82, "O150": 1.85, "O291": 2.08}}, "new_bonds_between_host_atoms_angstrom": {"Ti104–O126": 1.97, "Ti118–O124": 1.98, "O121–Zr131": 2.28, "O123–Zr136": 2.42}, "broken_bonds_angstrom": {"N88–Ti118": 2.96, "N106–Ti118": 2.73, "Ti119–O291": 3.46, "O123–Zr135": 3.44}, "largest_move_of_a_host_atom_angstrom": {"within 5 Å": 1.11, "beyond": 0.44}, "near_atoms_angstrom": {"Al301": [0.0, 0.0, 0.0], "O289": [0.44, 0.06, -1.69], "O142": [-0.03, -1.48, 1.04], "O138": [1.31, 1.05, 0.69], "O150": [-1.17, 1.02, 1.0], "O291": [-1.59, -0.93, -0.95], "Zr158": [-1.41, -0.58, 2.63], "Ti118": [-0.78, -1.24, -2.71], "Zr154": [0.38, 2.32, 2.05], "O124": [-0.06, -2.72, -1.62], "Zr136": [-1.46, -2.94, -0.11], "O146": [-2.66, -1.53, 1.19], "O162": [0.26, 0.58, 3.26], "O126": [2.37, 1.64, -1.75], "O145": [2.77, -1.5, 1.23], "O125": [-2.82, 1.23, -1.54], "Ti105": [1.28, 0.86, -3.14]}}}, "other_minima_without_the_electronic_search": {"r²SCAN": [{"eV_higher": 0.27, "bonded_to": "five O"}, {"eV_higher": 0.48, "bonded_to": "five O"}]}, "electrons": {"HSE06": {"oxide_edges_nearest_the_defect_in_the_clean_stack_eV": {"valence": -3.52, "conduction": 1.69}, "those_edges_as_the_layer_of_defects_shifts_them_eV": {"valence": -3.47, "conduction": 1.74}, "peaks_that_it_adds_in_that_gap": "none found", "bader_electrons_gained_by_the_electrode": -0.37, "bader_charges": {"Al301": 2.58, "O289": -1.35, "O142": -1.49, "O138": -1.44, "O150": -1.51, "O291": -1.36}, "their_changes_from_the_clean_stack": {"O289": -0.14, "O142": -0.11, "O138": -0.12, "O150": -0.17, "O291": -0.07}, "spin_on_the_near_atoms_muB": 0.0, "shift_of_the_oxide's_bands_eV_by_distance_from_that_interface": {"5 Å": 0.04, "9 Å": 0.02, "12 Å": 0.03, "15 Å": 0.03, "18 Å": 0.03}}, "LAK": {"oxide_edges_nearest_the_defect_in_the_clean_stack_eV": {"valence": -2.85, "conduction": 1.43}, "those_edges_as_the_layer_of_defects_shifts_them_eV": {"valence": -2.8, "conduction": 1.48}, "peaks_that_it_adds_in_that_gap": "none found", "bader_electrons_gained_by_the_electrode": -0.38, "bader_charges": {"Al301": 2.59, "O289": -1.34, "O142": -1.5, "O138": -1.44, "O150": -1.52, "O291": -1.35}, "their_changes_from_the_clean_stack": {"O289": -0.15, "O142": -0.12, "O138": -0.12, "O150": -0.18, "O291": -0.08}, "spin_on_the_near_atoms_muB": 0.0, "shift_of_the_oxide's_bands_eV_by_distance_from_that_interface": {"5 Å": 0.04, "9 Å": 0.03, "12 Å": 0.04, "15 Å": 0.04, "18 Å": 0.03}}, "r²SCAN": {"oxide_edges_nearest_the_defect_in_the_clean_stack_eV": {"valence": -2.75, "conduction": 1.4}, "those_edges_as_the_layer_of_defects_shifts_them_eV": {"valence": -2.69, "conduction": 1.46}, "peaks_that_it_adds_in_that_gap": "none found", "bader_electrons_gained_by_the_electrode": -0.35, "bader_charges": {"Al301": 2.59, "O289": -1.32, "O142": -1.48, "O138": -1.43, "O150": -1.5, "O291": -1.34}, "their_changes_from_the_clean_stack": {"O289": -0.15, "O142": -0.12, "O138": -0.13, "O150": -0.18, "O291": -0.08}, "spin_on_the_near_atoms_muB": 0.0, "shift_of_the_oxide's_bands_eV_by_distance_from_that_interface": {"5 Å": 0.04, "9 Å": 0.03, "12 Å": 0.04, "15 Å": 0.04, "18 Å": 0.03}}, "PBEsol": {"oxide_edges_nearest_the_defect_in_the_clean_stack_eV": {"valence": -2.4, "conduction": 1.19}, "those_edges_as_the_layer_of_defects_shifts_them_eV": {"valence": -2.34, "conduction": 1.25}, "peaks_that_it_adds_in_that_gap": "none found", "bader_electrons_gained_by_the_electrode": -0.34, "bader_charges": {"Al301": 2.53, "O289": -1.28, "O142": -1.43, "O138": -1.38, "O150": -1.45, "O291": -1.29}, "their_changes_from_the_clean_stack": {"O289": -0.16, "O142": -0.12, "O138": -0.14, "O150": -0.19, "O291": -0.08}, "spin_on_the_near_atoms_muB": 0.0, "shift_of_the_oxide's_bands_eV_by_distance_from_that_interface": {"5 Å": 0.04, "9 Å": 0.03, "12 Å": 0.04, "15 Å": 0.04, "18 Å": 0.03}}}, "run_times": ["search of the defect's forms with the learned potential PET-MAD (300 atoms): 183 s on 16 vCPUs (AMD EPYC).", "relaxation with r²SCAN, 6 runs (300 atoms): 106 to 1,879 s each on 16 vCPUs (AMD EPYC, AMD EPYC 9755, Intel Xeon).", "single point with r²SCAN, 4 runs (300 atoms): 220 to 2,309 s each on 32 vCPUs (AMD EPYC, Intel Xeon).", "relaxations with a learned potential, and not DFT (300 atoms): 17 s on one shared H100.", "single point with HSE06 (300 atoms): 459 s on one H200.", "run in the DFT code that needed a larger machine (300 atoms): 3,765 s on 60 vCPUs (Intel Xeon).", "single point with HSE06 (300 atoms): 261 s on one H100.", "single point with LAK, 2 runs (300 atoms): 577 to 2,232 s each on 32 vCPUs (AMD EPYC, Intel Xeon).", "single point with PBEsol, 2 runs (300 atoms): 418 to 1,855 s each on 32 vCPUs (AMD EPYC, Intel Xeon)."]}